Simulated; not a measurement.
{"material": "amorphous La₅₄Al₄₆ oxide", "family": "amorphous high-κ oxides", "design": {"base": "La", "second": "Al", "second_percent": 46, "third": null, "third_percent": 0, "fourth": null, "fourth_percent": 0, "nitrogen": 0}, "nominal_atomic_percent": {"Al": 18.4, "La": 21.6, "O": 60.0}, "method": "One cell of this glass, which learned potentials quenched from the melt and DFT then relaxed. One cell's values scatter about the glass's. Springs kept the hot anions from pairing. So fast a quench leaves more disorder than a real glass has, and the composition may really crystallise or unmix. VASP then calculated the cells in r²SCAN+rVV10 at one k-point, without spin. A cell counts as relaxed if no force is over 0.15 eV/Å. A learned potential proposes how the ions follow a strain or a field, and directions in which it slides are pinned. That can leave one cell's modulus a fifth too high. The moduli are Voigt's averages, an upper bound. Neighbours are counted within 1.32 times the cation's usual distance to its three nearest anions, and their means are over the cations. The mean bond length averages each kind of bond's median. The formation energy is from the elements' crystals and molecules, whose runs had their own cutoff and k-meshes, with no correction. The electrons' responses are plain r²SCAN's. The spectrum is of independent electrons on a finer mesh, with the empty bands raised by HSE06's shift. Tauc's line is fitted where α is 30,000 to 200,000 per cm, and no gap is given where it ends well below the cells' lowest transitions. The index is at 633 nm, from ε∞ in a finite field, with that spectrum's dispersion.", "check_against_measurements": {"summary": "Against measurements on dense films and bulk glasses of oxides and oxynitrides, this method's mean error, and its root-mean-square error in a change, were: density 1% low and 5% (45 cases); Young's modulus 18% low and 21% (29 cases); index 1% high and 3% (34 cases); dielectric constant κ 3% low and 37% (76 cases); Tauc gap 13% low and 23% (31 cases, and 1 with no value). Over amorphous materials of all sorts, they were 1% high and 2% for 50 bond lengths, and 1% high and 13% for 53 coordination numbers. No formation energy or thermal conductivity was compared.", "properties": {"density": {"bar": "met", "least_change_taken_as_resolved": "12%"}, "Young's modulus": {"bar": "missed, with an error in a change of 21% (23% among films), against a bar of 11% and 64% for predicting no change", "least_change_taken_as_resolved": "26%"}, "refractive index": {"bar": "missed, with an error in a change of 4.1% among films, against a bar of 3.5% and 19% for predicting no change", "least_change_taken_as_resolved": "7%"}, "dielectric constant κ": {"bar": "missed, with an error in a change of 37% (45% among films), against a bar of 15% and 90% for predicting no change", "least_change_taken_as_resolved": "57%"}, "Tauc gap": {"bar": "missed, with an error in a change of 23%, against a bar of 9% and 39% for predicting no change", "least_change_taken_as_resolved": "26%"}, "mean bond length": {"bar": "missed, with an error in a change of 2.7% among films, against a bar of 2% and 22% for predicting no change", "least_change_taken_as_resolved": "4%"}, "mean coordination number": {"bar": "missed, with an error in a change of 13% (15% among films), against a bar of 10% and 69% for predicting no change", "least_change_taken_as_resolved": "17%"}}}, "known_limit": "In the comparison with measurements, five of nine films with much La or Zr had a calculated κ of 1.6 to 1.8 times the measured one, though two of LaLuO₃ had a third too little. So a rise in κ that comes from adding either may not be real.", "atoms_in_the_cell": {"Al": 18, "La": 22, "O": 60}, "density_g_per_cm3": 5.214, "youngs_modulus_gpa": 94.803, "mean_coordination": 5.775, "mean_bond_length_angstrom": 2.244, "formation_energy_ev_per_atom": -3.523, "bulk_modulus_gpa": 78.428, "shear_modulus_gpa": 36.504, "failures": [], "structure_from_the_learned_potential": {"cubic_cell_side_angstrom": 11.268, "positions_angstrom": {"Al": [[5.676, 4.135, 9.937], [11.082, 3.571, 9.941], [4.938, 1.106, 10.673], [5.463, 1.484, 2.161], [7.174, 0.314, 6.525], [3.065, 1.237, 2.712], [10.447, 5.396, 0.592], [8.653, 10.961, 11.044], [10.726, 4.539, 7.288], [2.587, 9.045, 8.414], [5.619, 6.712, 0.668], [5.809, 6.34, 3.862], [4.689, 1.12, 7.414], [6.314, 9.927, 1.008], [3.529, 7.108, 4.8], [0.781, 10.63, 1.936], [10.342, 1.637, 5.984], [10.564, 1.321, 0.019]], "La": [[0.085, 8.573, 10.515], [6.341, 9.331, 8.805], [9.928, 10.515, 8.107], [7.911, 3.661, 1.27], [2.543, 3.872, 5.662], [0.77, 6.904, 2.828], [5.489, 10.086, 4.214], [0.883, 7.215, 6.495], [5.396, 5.774, 7.176], [9.405, 4.953, 4.532], [8.588, 7.721, 2.03], [8.82, 0.136, 3.131], [3.574, 9.092, 0.163], [1.791, 1.222, 8.692], [0.229, 3.124, 2.638], [0.988, 10.444, 5.095], [8.693, 6.231, 9.142], [8.073, 2.343, 8.843], [3.645, 4.529, 1.718], [2.245, 5.486, 9.636], [8.496, 8.111, 5.777], [6.378, 2.88, 4.776]], "O": [[0.477, 1.014, 1.287], [6.607, 0.24, 1.985], [2.2, 9.395, 6.774], [9.425, 8.46, 9.218], [5.426, 10.849, 6.85], [7.888, 10.008, 6.967], [2.132, 8.037, 4.365], [6.067, 2.477, 10.546], [9.904, 6.037, 6.809], [8.853, 1.257, 0.618], [6.988, 4.482, 8.81], [4.296, 4.644, 9.02], [1.145, 4.879, 7.486], [10.767, 9.988, 2.939], [1.565, 3.287, 9.822], [11.179, 5.456, 10.227], [10.672, 1.167, 4.341], [9.962, 4.958, 2.291], [1.455, 9.249, 1.08], [7.06, 7.324, 7.715], [5.211, 7.703, 4.884], [5.487, 10.722, 10.895], [8.67, 5.578, 0.141], [7.099, 0.559, 4.788], [6.334, 1.861, 7.194], [8.432, 2.963, 3.448], [9.824, 7.174, 3.954], [4.981, 9.386, 2.046], [4.065, 5.804, 3.64], [7.941, 11.229, 9.475], [6.443, 6.529, 2.256], [3.172, 6.286, 6.3], [6.998, 5.506, 4.861], [4.179, 1.051, 9.12], [8.108, 9.783, 0.917], [10.381, 10.745, 10.794], [4.773, 4.007, 5.846], [4.042, 1.401, 1.041], [4.153, 8.578, 9.033], [5.798, 5.025, 0.158], [1.519, 7.618, 8.778], [10.693, 1.75, 9.571], [5.805, 3.168, 2.395], [9.828, 3.982, 8.674], [1.902, 10.207, 9.564], [10.645, 7.19, 0.975], [10.487, 3.359, 6.046], [3.825, 6.743, 0.618], [2.106, 11.13, 3.033], [7.686, 9.203, 3.79], [10.588, 9.11, 6.251], [4.569, 1.071, 3.626], [3.173, 1.723, 6.747], [10.477, 3.31, 0.347], [1.387, 4.991, 1.418], [2.504, 2.84, 3.111], [0.763, 5.105, 4.389], [0.26, 0.685, 6.893], [8.843, 1.183, 6.843], [6.24, 8.188, 11.229]]}}, "structure_relaxed_by_dft": {"cubic_cell_side_angstrom": 11.275, "positions_angstrom": {"Al": [[5.687, 4.132, 9.936], [11.098, 3.573, 9.946], [4.943, 1.104, 10.672], [5.471, 1.482, 2.147], [7.186, 0.325, 6.532], [3.076, 1.235, 2.719], [10.465, 5.4, 0.592], [8.634, 10.986, 11.053], [10.736, 4.53, 7.29], [2.579, 9.07, 8.431], [5.629, 6.707, 0.659], [5.809, 6.342, 3.866], [4.69, 1.129, 7.408], [6.318, 9.928, 1.006], [3.528, 7.118, 4.814], [0.788, 10.629, 1.96], [10.343, 1.639, 5.989], [10.563, 1.322, 0.02]], "La": [[0.08, 8.591, 10.532], [6.329, 9.342, 8.798], [9.933, 10.531, 8.124], [7.902, 3.673, 1.269], [2.539, 3.891, 5.668], [0.746, 6.928, 2.842], [5.522, 10.092, 4.215], [0.891, 7.212, 6.526], [5.422, 5.745, 7.16], [9.41, 4.948, 4.528], [8.577, 7.727, 2.031], [8.844, 0.126, 3.123], [3.587, 9.089, 0.175], [1.797, 1.23, 8.691], [0.223, 3.12, 2.633], [0.983, 10.442, 5.113], [8.707, 6.231, 9.143], [8.084, 2.333, 8.859], [3.634, 4.545, 1.727], [2.261, 5.494, 9.658], [8.519, 8.113, 5.797], [6.383, 2.861, 4.739]], "O": [[0.442, 1.0, 1.312], [6.614, 0.232, 1.983], [2.223, 9.402, 6.78], [9.456, 8.451, 9.205], [5.434, 10.868, 6.839], [7.897, 10.022, 6.967], [2.113, 8.037, 4.395], [6.074, 2.477, 10.548], [9.92, 6.033, 6.815], [8.841, 1.286, 0.597], [7.004, 4.476, 8.813], [4.306, 4.654, 9.022], [1.148, 4.87, 7.499], [10.779, 9.964, 2.952], [1.575, 3.286, 9.842], [11.186, 5.459, 10.228], [10.668, 1.161, 4.343], [9.968, 4.975, 2.287], [1.462, 9.261, 1.083], [7.046, 7.326, 7.742], [5.214, 7.704, 4.894], [5.488, 10.726, 10.904], [8.68, 5.569, 0.119], [7.134, 0.555, 4.789], [6.345, 1.868, 7.2], [8.456, 2.962, 3.439], [9.816, 7.176, 3.956], [4.991, 9.383, 2.052], [4.055, 5.821, 3.642], [7.921, 11.242, 9.48], [6.442, 6.511, 2.255], [3.18, 6.282, 6.313], [7.014, 5.522, 4.871], [4.182, 1.049, 9.118], [8.115, 9.793, 0.916], [10.362, 10.761, 10.791], [4.782, 3.997, 5.81], [4.039, 1.398, 1.034], [4.141, 8.615, 9.072], [5.803, 5.022, 0.15], [1.53, 7.634, 8.811], [10.702, 1.754, 9.578], [5.799, 3.174, 2.389], [9.843, 3.975, 8.68], [1.853, 10.238, 9.552], [10.635, 7.201, 0.969], [10.503, 3.359, 6.037], [3.828, 6.738, 0.593], [2.114, 11.134, 3.047], [7.697, 9.201, 3.794], [10.61, 9.109, 6.265], [4.584, 1.075, 3.625], [3.166, 1.734, 6.748], [10.487, 3.312, 0.346], [1.37, 5.013, 1.405], [2.495, 2.836, 3.116], [0.76, 5.127, 4.403], [0.257, 0.685, 6.894], [8.848, 1.195, 6.856], [6.26, 8.193, 11.253]]}}, "run_times": ["melt and quench on the learned potential PET-MAD-S 1.6 (with VASP's single points, to correct its pressure), 6 runs (100 atoms): 6,415 to 7,854 s each on 4 vCPUs (AMD EPYC, Intel Xeon).", "r²SCAN+rVV10 relaxation in VASP, 6 runs (100 atoms): 487 to 1,734 s each on 16 vCPUs (AMD EPYC).", "r²SCAN response to a field in VASP, 4 runs (100 atoms): 1,866 to 3,140 s each on 16 vCPUs (AMD EPYC, Intel Xeon).", "r²SCAN+rVV10 force constants in VASP, 4 runs (100 atoms): 800 to 1,309 s each on 16 vCPUs (AMD EPYC).", "r²SCAN+rVV10 elastic constants in VASP, 6 runs (100 atoms): 1,202 to 2,981 s each on 16 vCPUs (AMD EPYC).", "HSE06 levels in VASP, 4 runs (100 atoms): 283 to 625 s each on 16 vCPUs (AMD EPYC, Intel Xeon).", "r²SCAN optical spectrum in VASP, 4 runs (100 atoms): 892 to 1,790 s each on 16 vCPUs (AMD EPYC)."]}